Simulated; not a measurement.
{"formula": "Au7Al2Sn2", "space_group": "P-1", "property": "orbital make-up of the electronic states", "method": {"name": "r²SCAN, with Löwdin's projections of the states", "program": "our DFT code", "known_error": "In our tests on 61 crystals, our DFT code and VASP agreed within 0.05 eV on a centre and 1 point on a share nine times in ten, but another choice of orbitals often changes a share by 10 to 60% of itself, and typically moves a centre by 0.1 eV, or by 0.3 for an early metal's d and 0.7 for a metal's p."}, "notes": ["Our DFT code projects the states on free atoms' orbitals, made orthogonal by Löwdin's method, and our own script averages over energy, so counts and shares are approximate.", "A shell's centre is the mean energy of the middle 80% of its filled states, over all its element's atoms, and its marks are the means around their 10% and 90% points. Its count includes its share of the bonds, so a formally empty shell has one too.", "Energies are from the Fermi level, and states are counted down to −12 eV, or −17 for Al 3p, Sn 5s and Sn 5p. A shell may have gaps between its marks, so its centre is a mean and needn't be a level. Weight in a distant band can pull a mark far out, and the centre too.", "Densities of states are of both spins, and are converged to about 5%, except beside narrow peaks and in dips. Those at the Fermi level are averaged over about 0.1 eV, so beside a steep edge they take in its tail.", "The rest of the states lies in shells that aren't named, such as most elements' outer s, or in no orbital, as between the atoms. Most metals' empty p shells aren't projected on, so their neighbours' counts and shares take in part of that weight.", "These states are calculated without spin–orbit coupling, which would split Au 5d and Sn 5p."], "structure": {"cell": {"a": 5.468, "b": 6.193, "c": 7.172, "alpha": 112.1, "beta": 93.76, "gamma": 104.26}, "sites": [["Au", "1a", 0, 0, 0], ["Au", "2i", 0.091, 0.284, 0.4236], ["Au", "2i", 0.2439, 0.4765, 0.0283], ["Au", "2i", 0.3816, 0.0936, 0.6792], ["Al", "2i", 0.1177, 0.8317, 0.293], ["Sn", "2i", 0.4367, 0.6784, 0.7381]], "relaxed_in": "r²SCAN", "starting_structure": "a calculated one from the Alexandria database"}, "values": {"filled_shells": {"Au 5d": {"electrons_per_atom": 9.7, "centre_eV": -4.98, "lower_mark_eV": -6.6, "upper_mark_eV": -3.3}, "Al 3p": {"electrons_per_atom": 2.4, "centre_eV": -4.36, "lower_mark_eV": -8.1, "upper_mark_eV": -0.7}, "Sn 5s": {"electrons_per_atom": 1.7, "centre_eV": -6.9, "lower_mark_eV": -9.8, "upper_mark_eV": -1.5}, "Sn 5p": {"electrons_per_atom": 2.6, "centre_eV": -3.6, "lower_mark_eV": -7.2, "upper_mark_eV": -0.5}}, "states_at_the_fermi_level_per_eV_per_atom": 0.32, "mean_states_per_eV_per_atom_in_ranges_from_the_fermi_level": {"−1.5 to 0 eV": 0.34, "−0.3 to 0 eV": 0.32, "0 to 0.3 eV": 0.32, "0 to 1.5 eV": 0.3}, "shares_at_the_fermi_level_percent": {"Sn 5p": 28, "Al 3p": 21, "Au 5d": 18, "Sn 5s": 6, "the rest": 28}, "states_at_the_fermi_level_per_eV_per_atom_of_its_element": {"Au 5d": 0.088, "Al 3p": 0.36, "Sn 5s": 0.099, "Sn 5p": 0.48}}, "ground_state": {"method": "r²SCAN", "program": "our DFT code", "energy_above_hull_meV_per_atom": 62, "magnetic_order": "none"}, "notes_on_the_results": {"notes": ["Within 1.5 eV of the Fermi level the density of states, per eV and atom and averaged over about 0.1 eV, is highest (0.37) at −1.45 eV. Within 1.5 eV of the Fermi level it is lowest (0.24) at +0.55 eV."]}, "run_times": {"this_property": ["Our DFT code, r²SCAN single point with density of states (11 atoms, 294 k-points, 1,560-point k-mesh for the density of states): 70 s on 16 vCPUs (AMD EPYC)."]}}